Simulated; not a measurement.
{"formula": "CsAuI3", "space_group": "I4/mmm", "property": "relaxed structure and ground state", "method": {"name": "LAK", "program": "VASP 6.6.1", "in_general": "The crystal is relaxed with density functional theory in VASP, a plane-wave PAW code, using LAK, a meta-GGA functional, with spin. DFT starts from a learned potential's guess (PET-MAD or PET-OMat) where that lies near the starting structure, and from the starting structure too where the guess goes far. A few collinear magnetic orders are tried wherever a moment survives, and the relaxation keeps the starting symmetry unless such an order lowers it. All this is at 0 K, for perfectly ordered crystals, without zero-point energy, spin–orbit coupling, a Hubbard U or long-range dispersion forces. VASP gives the energies, forces and stresses, and our own optimiser moves the atoms and the cell, with the stress corrected for the finite cutoff.", "caveats": ["Spin–orbit coupling, which is left out, may narrow this gap. In our tests on 207 iodides, pooled over methods from PBE and r²SCAN to hybrids and G₀W₀, it took 0.2 eV off the gap in the median, and up to 0.5."]}, "values": {"volume_Å3_per_atom": 44.98, "density_g_per_cm3": 5.25, "formation_energy_eV_per_atom": -0.845, "band_gap_eV": 0.97, "least_direct_gap_eV": 0.98, "magnetic_order": "none"}, "structure": {"cell": {"a": 8.525, "c": 12.379}, "sites": [["Cs", "4d", 0, 0.5, 0.25], ["Au", "2a", 0, 0, 0], ["Au", "2b", 0, 0, 0.5], ["I", "4e", 0, 0, 0.2123], ["I", "8h", 0.2755, 0.2755, 0]], "relaxed_in": "LAK", "starting_structure": "a measured one from the Crystallography Open Database", "before_relaxation": {"space_group": "I4/mmm", "cell": {"a": 8.284, "c": 12.092}, "sites": [["Cs", "4d", 0, 0.5, 0.25], ["Au", "2a", 0, 0, 0], ["Au", "2b", 0, 0, 0.5], ["I", "4e", 0, 0, 0.2139], ["I", "8h", 0.2742, 0.2742, 0]]}}, "measured": ["Measured at 297 K: a = 8.284 Å and c = 12.092 Å (Matsushita et al., Acta Crystallographica C, 1997; COD 2006239). The relaxed volume is 8.4% larger. In the measured cell, the relaxed fractional coordinates put every atom within 0.02 Å of its measured place."], "notes_on_the_results": {"notes": ["Relaxed CsAuI₃: space group I4/mmm, 10 atoms in the primitive cell, 44.98 Å³ per atom, 5.25 g/cm³", "Neighbours: Cs has 12 I (4 at 4.29 and 8 at 4.33 Å) [CsI₁₂ cuboctahedron]. Au1 has 6 I (2 at 2.63 and 4 at 3.32 Å, the nearest two 180° apart). Au2 has 6 I (4 at 2.71 and 2 at 3.56 Å) [AuI₄ square]. I1 has 2 Au at 2.63 and 3.56 Å (180° apart) and 4 Cs at 4.29 Å. I2 has 2 Au at 2.71 and 3.32 Å (180° apart) and 4 Cs at 4.33 Å.", "Formation energy: −0.845 eV per atom, from bcc Cs (space group Im-3m), fcc Au (space group Fm-3m) and solid I₂ (space group Cmce).", "Magnetism: no moments survive from a start with parallel spins.", "Band gap (LAK): 0.97 eV, indirect, from a point near k = (0.43, 0, 0.03) to a point near k = (0.49, 0, 0). At their nearest, the two edges' k-points lie 0.05 Å⁻¹ apart. The least direct gap is 0.98 eV, at a point near k = (0.47, 0, 0.02). Spin–orbit coupling, which is left out, may narrow this gap. In our tests on 207 iodides, pooled over methods from PBE and r²SCAN to hybrids and G₀W₀, it took 0.2 eV off the gap in the median, and up to 0.5. Here k is in the reciprocal axes of the conventional cell."]}, "run_times": {"this_calculation": ["VASP, LAK single point (10 atoms, 16 k-points, spin-polarised, light settings): 3.9 min on 4 vCPUs (AMD EPYC).", "The learned potential PET-OMat, finite-difference Hessian to precondition DFT's relaxation, 2 runs (10 atoms): 7 to 8 s each on 4 vCPUs (Intel Xeon).", "VASP, LAK relaxation, 2 runs (10 atoms): 4.4 min (3×3×3 k-mesh, 5 steps) and 6.6 min (75 k-points, 3 steps) on 16 vCPUs.", "VASP, LAK single point with band energies (10 atoms, 3×3×3 k-mesh, bands at 106 k-points): 23 min on 4 vCPUs (Intel Xeon).", "Together these used 4.8 vCPU-hours."]}}